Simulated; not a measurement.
{"formula": "CaTiSiO5", "space_group": "C2/c", "property": "relaxed structure and ground state", "method": {"name": "revPBE+D3", "program": "dft", "in_general": "The crystal is relaxed with density functional theory in a plane-wave PAW code, using revPBE+D3, with spin. That is revPBE, a GGA functional, with the D3(BJ) correction for dispersion forces. DFT starts from a learned potential's guess (PET-MAD or PET-OMat) where that lies near the starting structure, and from the starting structure too where the guess goes far. A few collinear magnetic orders are tried wherever a moment survives, and the relaxation keeps the starting symmetry unless such an order lowers it. All this is at 0 K, for perfectly ordered crystals, without zero-point energy, spin–orbit coupling or a Hubbard U."}, "values": {"volume_Å3_per_atom": 11.52, "density_g_per_cm3": 3.53, "formation_energy_eV_per_atom": -3.018, "band_gap_eV": 3.08, "least_direct_gap_eV": 3.15, "magnetic_order": "none"}, "structure": {"cell": {"a": 6.556, "b": 8.725, "c": 7.033, "beta": 113.56}, "sites": [["Ca", "4e", 0, 0.3313, 0.25], ["Ti", "4a", 0, 0, 0], ["Si", "4e", 0, 0.6815, 0.25], ["O", "4e", 0, 0.0716, 0.25], ["O", "8f", 0.105, 0.2119, 0.6178], ["O", "8f", 0.1841, 0.4347, 0.9147]], "relaxed_in": "revPBE+D3", "starting_structure": "a calculated one from the Materials Project", "before_relaxation": {"space_group": "C2/c", "cell": {"a": 6.637, "b": 8.791, "c": 7.118, "beta": 113.81}, "sites": [["Ca", "4e", 0, 0.3293, 0.25], ["Ti", "4a", 0, 0, 0], ["Si", "4e", 0, 0.6809, 0.25], ["O", "4e", 0, 0.0692, 0.25], ["O", "8f", 0.1004, 0.2129, 0.6161], ["O", "8f", 0.1856, 0.4358, 0.9088]]}}, "measured": ["Measured at 298 K, in space group P2_1/c: a = 6.562 Å, b = 8.714 Å, c = 7.068 Å and β = 113.82° (Taylor and Brown, American Mineralogist 61, 435, 1976; COD 9000509). The relaxed volume is 0.3% smaller. The relaxed crystal is more symmetric than the measured one: its cell's shape differs by strains of up to 0.4%, and its atoms are displaced by up to 0.10 Å. The measured crystal has twice as many atoms in its primitive cell."], "notes_on_the_results": {"notes": ["Relaxed CaTiSiO₅: space group C2/c, 16 atoms in the primitive cell, 11.52 Å³ per atom, 3.53 g/cm³", "Neighbours: Ca has 9 O (7 at 2.27 to 2.61 and 2 at 3.18 Å) and 1 Si at 3.06 Å [2 more O at 3.60 Å]. Ti has 6 O (2 at 1.87, 2 at 2.00 and 2 at 2.03 Å) [TiO₆ octahedron]. Si has 4 O at 1.65 Å [SiO₄ tetrahedron, angles 104 to 113°]. O1 has 2 Ti at 1.87 Å (141° apart) and 1 Ca at 2.27 Å. O2 has 1 Si at 1.65 Å, 1 Ti at 2.03 Å (Si–O–Ti 126°) and 2 Ca at 2.41 and 2.61 Å. O3 has 1 Si at 1.65 Å, 1 Ti at 2.00 Å (Si–O–Ti 140°) and 2 Ca at 2.42 and 3.18 Å. The shortest Ti–Si distance is 3.29 Å, Ca–Ti 3.38 Å, Ti–Ti 3.52 Å, Si–Si 3.91 Å and Ca–Ca 3.99 Å.", "Formation energy: −3.018 eV per atom, from fcc Ca (space group Fm-3m), ω-Ti (space group P6/mmm; revPBE+D3 puts this form 19 meV per atom lower than hcp Ti), Si (space group Fd-3m) and O₂ molecules.", "Magnetism: no moments survive from a start with parallel spins.", "Band gap (revPBE+D3): 3.08 eV, indirect, from a point near k = (0.37, 0.01, −0.22) to Γ. The least direct gap is 3.15 eV, at a point near k = (0, 0.22, 0). Here k is in the reciprocal axes of the conventional cell."]}, "run_times": {"this_calculation": ["The learned potential PET-MAD, first guess at the structure, which DFT may not use (16 atoms): 13 s on 4 vCPUs (AMD EPYC).", "revPBE+D3 single point, 2 runs (16 atoms): 30 s (48 k-points, spin-polarised) and 39 s (245 k-points) on 4 vCPUs (Intel Xeon).", "revPBE+D3 relaxation (16 atoms, 48 k-points, 5 steps): 39 s on 4 vCPUs (Intel Xeon).", "revPBE+D3 single point with band energies, 3 runs (16 atoms, 48 k-points): from 24 s (bands at 30 k-points) to 52 s (bands at 109 k-points) on 4 vCPUs (Intel Xeon), summing to 1.7 min.", "s-dftd3, D3 dispersion energies at several volumes (16 atoms): 1 s on 4 vCPUs (AMD EPYC).", "Together these used 15 vCPU-minutes."]}}